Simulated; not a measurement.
{"formula": "Zr3Rh", "space_group": "Cmcm", "property": "Bader charges", "method": {"name": "r²SCAN, with Bader's analysis of the density", "program": "our DFT code", "known_error": "In our tests on over 100 crystals, our DFT code's and VASP's mean charges of an element differed by 0.01 e in the median, and by about 0.3 e at most, in perchlorates, where our DFT code's match a calculation with all the electrons."}, "notes": ["Sites are numbered by element in the order of the structure's list, and are given only where an element's atoms differ by 0.05 e or more.", "A Bader charge is not an oxidation state: in a salt it's usually smaller, and in an alloy it also counts how the atoms share the space.", "Our own script averages the atoms' charges, and gives any maximum of the density on a bond between two like atoms of a non-metal or metalloid to those atoms.", "Electrons between the atoms, as in an electride, count as an atom's unless the density has a maximum there."], "values": {"mean_charges_e": {"Zr": 0.72, "Rh": -2.16}, "charges_of_unlike_sites_e": {"Zr1": 0.9, "Zr2": 0.63}, "mean_basin_volumes_Å3": {"Zr": 19.5, "Rh": 25.1}}, "structure": {"cell": {"a": 3.298, "b": 10.888, "c": 9.297}, "sites": [["Zr", "4c", 0, 0.0784, 0.25], ["Zr", "8f", 0, 0.368, 0.0488], ["Rh", "4c", 0, 0.7788, 0.25]], "relaxed_in": "r²SCAN", "starting_structure": "a calculated one from the Alexandria database"}, "ground_state": {"method": "r²SCAN", "program": "our DFT code", "energy_above_hull_meV_per_atom": 0, "magnetic_order": "none"}, "run_times": {"this_property": ["Our DFT code, r²SCAN single point with Bader charges (8 atoms, 576 k-points): 33 s on 4 vCPUs (AMD EPYC)."]}}